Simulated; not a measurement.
{"formula": "C38H30Ge2O2Pt", "space_group": "P-1", "property": "relaxed structure and formation energy", "method": {"name": "r²SCAN+rVV10", "program": "dft", "known_error": "On molecular and organic crystals with hydrogen in our tests, none with a Hubbard U, it put 14 formation energies 0.1 eV per atom below their measured enthalpies, and made volumes 5% too small, on average. Its competing phases and elements may have used any of our builds. Put on one zero, their energies agreed within 0.13 meV per atom in nine of ten, but about one magnetic run in fifty ended in another state."}, "notes": ["The values with spin–orbit coupling rest on a further run, with no atom moved. All the others leave it out.", "The hull is built from a list of measured and predicted phases of these elements, in the same method. Most of those were relaxed by a learned potential and then loosely by DFT, which in a few left the potential's cell as it was.", "In our tests the cohesive energies of 22 transition metals missed by 0.4 eV per atom on average, and a compound carries its elements' errors in proportion.", "The formation energy leaves out zero-point energy, which matters with so much hydrogen.", "The cohesive energy is relative to free atoms, and not to free molecules.", "An organic compound can lie far above the hull and still keep, since its bonds change only over high barriers.", "The groups are judged by their atoms' distances, and leave out bonds to metals.", "A label such as H1 counts that element's sites, in the structure's order.", "Our list of phases has no other structure of this formula, so none was compared."], "caution": "Some of these results are doubtful; see the notes after them.", "structure": {"cell": {"a": 8.37, "b": 9.33, "c": 11.227, "alpha": 72.99, "beta": 78.11, "gamma": 66.16}, "sites": [["Pt", "1a", 0, 0, 0], ["Ge", "2i", 0.1756, 0.0985, 0.8065], ["H", "2i", -0.0181, 0.4205, 0.8875], ["H", "2i", 0.0343, 0.3884, 0.5877], ["H", "2i", 0.0243, 0.0684, 0.2541], ["H", "2i", 0.0657, 0.6462, 0.8815], ["H", "2i", 0.1833, 0.5418, 0.5611], ["H", "2i", 0.1517, 0.3954, 0.3079], ["H", "2i", 0.2375, 0.9991, 0.4014], ["H", "2i", 0.2276, 0.3299, 0.0988], ["H", "2i", 0.3199, 0.7322, 0.5548], ["H", "2i", 0.3518, 0.959, 0.5809], ["H", "2i", 0.3671, 0.6391, 0.798], ["H", "2i", 0.3634, 0.2502, 0.4678], ["H", "2i", 0.4206, 0.5922, 0.2872], ["H", "2i", 0.4971, 0.1809, 0.7194], ["H", "2i", 0.4913, 0.8774, 0.949], ["C", "2i", 0.0208, 0.1553, 0.6776], ["C", "2i", 0.0251, 0.6967, 0.4098], ["C", "2i", 0.058, 0.9521, 0.3209], ["C", "2i", 0.1136, 0.4157, 0.8495], ["C", "2i", 0.147, 0.6569, 0.4933], ["C", "2i", 0.1608, 0.5438, 0.8464], ["C", "2i", 0.1793, 0.913, 0.4041], ["C", "2i", 0.1804, 0.7944, 0.0352], ["C", "2i", 0.2246, 0.7647, 0.49], ["C", "2i", 0.2335, 0.2826, 0.8046], ["C", "2i", 0.2767, 0.3039, 0.2868], ["C", "2i", 0.3291, 0.5406, 0.7989], ["C", "2i", 0.3183, 0.2667, 0.17], ["C", "2i", 0.4, 0.9326, 0.7683], ["C", "2i", 0.4013, 0.2823, 0.7552], ["C", "2i", 0.3955, 0.2224, 0.3763], ["C", "2i", 0.444, 0.8955, 0.6512], ["C", "2i", 0.4487, 0.4104, 0.7519], ["C", "2i", 0.4786, 0.1493, 0.1429], ["O", "2i", 0.2877, 0.6695, 0.0565]], "relaxed_in": "r²SCAN+rVV10", "before_relaxation": {"source": "a measured one from the Crystallography Open Database", "space_group": "P-1", "cell": {"a": 8.459, "b": 9.532, "c": 11.714, "alpha": 72.61, "beta": 78.6, "gamma": 66.6}, "sites": [["Pt", "1a", 0, 0, 0], ["Ge", "2i", 0.1689, 0.0946, 0.812], ["H", "2i", 0.0049, 0.4053, 0.883], ["H", "2i", 0.0299, 0.3695, 0.5994], ["H", "2i", 0.0419, 0.0406, 0.2614], ["H", "2i", 0.0839, 0.6138, 0.8758], ["H", "2i", 0.1636, 0.5636, 0.5389], ["H", "2i", 0.1888, 0.3639, 0.3051], ["H", "2i", 0.2298, 0.9724, 0.403], ["H", "2i", 0.2469, 0.308, 0.1201], ["H", "2i", 0.2878, 0.7344, 0.543], ["H", "2i", 0.347, 0.9527, 0.6054], ["H", "2i", 0.3537, 0.6124, 0.7968], ["H", "2i", 0.3918, 0.2332, 0.4429], ["H", "2i", 0.454, 0.5951, 0.2805], ["H", "2i", 0.4698, 0.1941, 0.7296], ["H", "2i", 0.4893, 0.8766, 0.929], ["C", "2i", 0.0174, 0.1549, 0.6851], ["C", "2i", 0.0219, 0.7005, 0.4], ["C", "2i", 0.0641, 0.9442, 0.3178], ["C", "2i", 0.1155, 0.4027, 0.851], ["C", "2i", 0.1373, 0.6609, 0.4834], ["C", "2i", 0.1625, 0.529, 0.8463], ["C", "2i", 0.1773, 0.9034, 0.4024], ["C", "2i", 0.1791, 0.7995, 0.035], ["C", "2i", 0.2124, 0.7616, 0.4853], ["C", "2i", 0.2286, 0.2741, 0.8093], ["C", "2i", 0.2942, 0.2891, 0.2859], ["C", "2i", 0.3221, 0.5286, 0.7989], ["C", "2i", 0.3291, 0.2561, 0.1756], ["C", "2i", 0.3899, 0.9331, 0.7724], ["C", "2i", 0.3905, 0.2782, 0.7597], ["C", "2i", 0.4149, 0.2115, 0.3677], ["C", "2i", 0.428, 0.8998, 0.6617], ["C", "2i", 0.4372, 0.4045, 0.7538], ["C", "2i", 0.4877, 0.1449, 0.1463], ["O", "2i", 0.283, 0.68, 0.0558]]}}, "values": {"formation_energy_eV_per_atom": -0.001, "energy_above_hull_meV_per_atom": 223, "cohesive_energy_eV_per_atom": 5.25, "band_gap_eV": 1.65, "gap_is_direct": false, "least_direct_gap_eV": 1.7, "density_g_per_cm3": 1.87, "volume_Å3_per_atom": 10.45, "magnetic_order": "none", "formation_energy_with_spin_orbit_eV_per_atom": 0.0, "band_gap_with_spin_orbit_eV": 1.67, "least_direct_gap_with_spin_orbit_eV": 1.72, "covalent_groups_of_non_metals_per_formula_unit": {"C6H5": 6, "CO": 2}, "dimensions_of_bonding": 0, "is_polar": false, "nearest_neighbours_Å": {"H–C": 1.08, "C–O": 1.14, "C–C": 1.39, "Pt–C": 1.89, "Ge–C": 1.95}, "neighbours": {"Pt": "2 C at 1.89 Å (180° apart) and 2 Ge at 2.52 Å [PtC₂Ge₂, flat, with angles of 87, 93 and 180°]", "Ge": "3 C (1 at 1.95 and 2 at 1.96 Å) and 1 Pt at 2.52 Å [GeC₃, with angles of 105, 110 and 111°]", "H1, H2, H3, H4, H5, H6, H7, H8, H9, H10, H11, H12, H13, H14 and H15": "1 C at 1.08 to 1.09 Å", "C1, C10 and C14": "2 C at 1.40 Å (118 to 119° apart) and 1 Ge at 1.95 to 1.96 Å", "C2, C3, C4, C5, C6, C7, C9, C11, C12, C13, C15, C16, C17, C18 and C19": "1 H at 1.08 to 1.09 Å and 2 C at 1.39 to 1.40 Å (C–C–C 120 to 121°)", "C8": "1 O at 1.14 Å and 1 Pt at 1.89 Å (O–C–Pt 179°)", "O": "1 C at 1.14 Å"}, "lowest_mixture_of_other_formulas": [{"formula": "CH4", "space_group": "I-43m", "share_of_atoms": 0.514, "formation_energy_eV_per_atom": -0.258, "structure_is_from": "the Materials Project"}, {"formula": "C", "share_of_atoms": 0.418}, {"formula": "GeO2", "space_group": "P4_2/mnm", "share_of_atoms": 0.041, "formation_energy_eV_per_atom": -1.903, "structure_is_from": "the Materials Project"}, {"formula": "PtGe", "space_group": "Pnma", "share_of_atoms": 0.027, "formation_energy_eV_per_atom": -0.474, "structure_is_from": "the Materials Project"}], "energy_above_that_mixture_meV_per_atom": 223}, "measured": ["Measured at 294 K: a = 8.459 Å, b = 9.532 Å, c = 11.714 Å, α = 72.61°, β = 78.60° and γ = 66.60° (Inorganic Chemistry, 2009; COD 4302515). The relaxed volume is 7.4% smaller. In the measured cell, the relaxed fractional coordinates put every atom but H within 0.19 Å of its measured place, and every H within 0.38 Å. A measured place of H is often rough, above all where it was found with X-rays, which hardly see H and put it too near the atom that it is bonded to."], "notes_on_the_results": {"notes": ["DFT reaches this structure both by itself and after a learned potential has taken the relaxation's first steps. No distortion of lower symmetry was looked for, except any that an order of spins or orbitals brings, so the crystal may be unstable against one.", "Its volume ends 7% smaller than in the measured structure from which it began. The calculation leaves out thermal and zero-point expansion.", "The strongest bonds, judged by their lengths, form separate PtGe₂H₃₀C₃₈O₂ groups, and the shortest contact between those is H–H at 2.18 Å. Between atoms other than H it is C–O at 3.12 Å.", "The formation energy is relative to fcc Pt, diamond Ge, H₂ molecules, graphite and O₂ molecules.", "No moments survive from a start with parallel spins.", "The band gap is indirect, from the zone-boundary point k = (0.5, 0.5, 0.5) to the zone-boundary point k = (0, 0.5, 0.5). The least direct gap lies at a point near k = (0.26, 0.44, 0.45). Here k is in the reciprocal axes of the conventional cell.", "In our tests on crystals of molecules, so narrow a gap in r²SCAN+rVV10 was typically 25 to 40% narrower than HSE06's."]}, "run_times": {"relaxation_and_ground_state": ["The learned potential PET-MAD, first guess at the structure, which DFT may not use (73 atoms): 69 s on 4 vCPUs (AMD EPYC).", "r²SCAN+rVV10 single point, 3 runs (73 atoms, 12 k-points): from 11 s to 16 s (spin-polarised) on 16 vCPUs (AMD EPYC), summing to 41 s.", "r²SCAN+rVV10 relaxation, 5 runs (73 atoms): from 16 s (8 k-points, 8 steps) to 29 s (12 k-points, 6 steps) on 16 vCPUs, summing to 1.9 min.", "r²SCAN+rVV10 single point with band energies, 3 runs (73 atoms, 18 k-points): from 20 s (bands at 30 k-points) to 54 s (bands at 95 k-points) on 16 vCPUs, summing to 1.7 min.", "r²SCAN+rVV10+SOC single point with band energies (73 atoms, 12 k-points, bands at 13 k-points): 26 s on 16 vCPUs (AMD EPYC).", "Together these used 81 vCPU-minutes."]}}